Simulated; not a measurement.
{"formula": "Cr2CoRh9", "space_group": "P4/mmm", "property": "plasma frequency and Fermi velocity", "method": {"name": "r²SCAN", "program": "The DFT code and BoltzTraP2 26.3.1", "known_error": "In our tests on 28 metals, its plasma frequencies missed the measured ones by 13% in the median and were mostly too high, most of all in the magnets Fe and FeSn, at 1.7 and 2.6 times the measured."}, "notes": ["BoltzTraP2 interpolated the bands from 2052 irreducible k-points. The sums over the Fermi surface are at 300 K, without spin–orbit coupling. The plasma frequency is Drude's, unscreened. All electrons are taken to have one mean free path λ, which isn't calculated. Correlations that make electrons heavier are left out.", "These are the figures of the magnetic order that is given, and can change much with that order.", "The remaining notes are on the crystal's structure and ground state.", "r²SCAN puts the magnetic metals Cr, Fe and Co too low in energy beside many of their compounds, so one that has been made can seem unstable, most of all where that element is among its competing phases.", "r²SCAN can give a metal moments that are too large, or that the real one lacks, and can choose the wrong order."], "structure": {"cell": {"a": 3.781, "c": 11.305}, "sites": [["Cr", "2g", 0, 0, 0.3322], ["Co", "1a", 0, 0, 0], ["Rh", "1c", 0.5, 0.5, 0], ["Rh", "2e", 0, 0.5, 0.5], ["Rh", "2h", 0.5, 0.5, 0.3328], ["Rh", "4i", 0, 0.5, 0.1641]], "relaxed_in": "r²SCAN", "starting_structure": "a calculated one from the Alexandria database"}, "values": {"plasma_frequency_eV": 6.02, "rms_fermi_velocity_1e5_m_per_s": 4.63, "resistivity_times_mean_free_path_1e-16_ohm_m2": 6.79, "lowest_plasma_frequency_eV": 5.56, "highest_plasma_frequency_eV": 6.24, "resistivity_times_mean_free_path_along_best_axis_1e-16_ohm_m2": 6.4, "resistivity_times_mean_free_path_along_worst_axis_1e-16_ohm_m2": 7.76, "spin_polarisation_of_current_percent": 18}, "ground_state": {"method": "r²SCAN", "program": "dft", "energy_above_hull_meV_per_atom": 13, "magnetic_order": "ferrimagnetic"}, "notes_on_the_results": {"notes": ["The plasma frequency is 6.24 eV in the ab plane and 5.56 along c, with a root mean square of 6.02.", "The resistivity times λ is 6.40 × 10⁻¹⁶ Ω m² in the ab plane and 7.76 along c, with a harmonic mean of 6.79.", "The mean plasma frequency is 4.62 eV for the majority spin and 3.86 eV for the minority spin, which add in squares. In these sums the two spins have 0.57 and 0.30 states per eV and atom, with root-mean-square velocities of 4.40 and 5.05 × 10⁵ m/s. With one relaxation time, the current's spin polarisation is 18%, in favour of the majority spin."]}, "run_times": {"this_property": ["r²SCAN single point with band energies, 16 runs (12 atoms, 486 k-points, spin-polarised): from 21 s (bands at 56 k-points) to 47 s (bands at 342 k-points) on 16 vCPUs (AMD EPYC), summing to 10 min.", "BoltzTraP2, band interpolation and Boltzmann transport, 5 runs (12 atoms, 34 bands): from 8 s (56 irreducible k-points) to 42 s (2,052 irreducible k-points) on 4 vCPUs (Intel Xeon), summing to 87 s.", "Together these used 2.8 vCPU-hours."]}}